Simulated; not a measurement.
{"formula": "Y7Fe4C9", "space_group": "C2/m", "property": "magnetic ground state among collinear orders", "method": {"name": "r²SCAN", "program": "dft", "known_error": "On metals of V to Ni other than oxides and halides in our tests, it told rightly whether a magnet has a net moment or is an antiferromagnet in 82 of 96, made strong magnets' net moments 14% too large on average, and gave moments to 13 of 22 that have no magnetic order. Its competing phases and elements may have used any of our builds. Put on one zero, their energies agreed within 0.13 meV per atom in nine of ten, but about one magnetic run in fifty ended in another state."}, "notes": ["The moments are spins alone, and a site's is that within a sphere whose radius is about 0.4 of its atom's shortest bond.", "A label such as Y3 counts that element's sites, in the structure's order.", "r²SCAN puts the magnetic metals Cr, Fe and Co too low in energy beside many of their compounds, so one that has been made can seem unstable, most of all where that element is among its competing phases.", "Plain r²SCAN's moments in the antiferromagnetic metals that we tested were about right where the measured ones are large, but 1 to 2 μB too high where those are about 2 μB or less. Plain r²SCAN also gives moments, small or large, to many metals that have no magnetic order."], "caution": "Some of these results are doubtful; see the notes after them.", "structure": {"cell": {"a": 11.254, "b": 5.044, "c": 11.212, "beta": 110.47}, "sites": [["Y", "2a", 0, 0, 0], ["Y", "4i", 0.1418, 0, 0.6267], ["Y", "4i", 0.1441, 0, 0.3156], ["Y", "4i", 0.3795, 0, 0.1569], ["Fe", "4i", 0.3606, 0, 0.8606], ["Fe", "4i", 0.4353, 0, 0.5683], ["C", "2b", 0, 0.5, 0], ["C", "4i", 0.0783, 0, 0.8221], ["C", "4i", 0.2042, 0, 0.8645], ["C", "4i", 0.3806, 0, 0.7077], ["C", "4i", 0.388, 0, 0.3863]], "relaxed_in": "r²SCAN", "starting_structure": "a guess, made by putting other elements into a known structure and scaling its cell"}, "values": {"magnetic_order": "antiferromagnetic", "kind_of_order_is_decided_in_this_method": true, "net_moment_μB_per_formula_unit": 0.0, "site_moments_μB": {"Y3": [0.1, -0.1], "Fe1": [0.72, -0.72], "Fe2": [1.72, -1.72]}, "list_of_orders": [{"order": "the ground state's order (spins opposed in all of the Fe2–Fe2 pairs at 2.42 Å, all of the Fe1–Fe1 pairs at 3.55 Å, all of the Fe1–Fe2 pairs at 3.64 Å and all of the Fe2–Fe2 pairs at 4.68 Å)", "energy_meV_per_magnetic_atom": -83}, {"order": "spins opposed in all of the Fe2–Fe2 pairs at 2.42 Å, all of the Fe1–Fe1 pairs at 3.55 Å, all of the Fe1–Fe2 pairs at 3.64 Å and none of the Fe2–Fe2 pairs at 4.68 Å", "energy_meV_per_magnetic_atom": -80}, {"order": "spins opposed in all of the Fe2–Fe2 pairs at 2.42 Å, none of the Fe1–Fe1 pairs at 3.55 Å, all of the Fe1–Fe2 pairs at 3.64 Å and all of the Fe2–Fe2 pairs at 4.68 Å (0.4 to 1.6 μB on Fe)", "energy_meV_per_magnetic_atom": -70}, {"order": "parallel spins on Fe2 with Fe1 opposed (0.4 to 1.1 μB on Fe)", "energy_meV_per_magnetic_atom": 0}]}, "ground_state": {"method": "r²SCAN", "program": "dft", "energy_above_hull_meV_per_atom": 15}, "notes_on_the_results": {"notes": ["By their coarse meshes of k-points, the list's energies can be several meV off.", "Spins are opposed in all of the Fe2–Fe2 pairs at 2.46 Å. The spins form alternating (001) layers, 1.4 to 3.1 Å apart.", "This is the lowest state found from 31 collinear starts. The list's distances and energies, per Fe, are from rougher runs with fewer k-points, on the structure relaxed from parallel spins. With the two compared states relaxed and with the full k-points, this state lies 90 meV per Fe below the state whose large Fe spins are parallel. The list leaves out further states, from −67 up."]}}